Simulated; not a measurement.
{"formula": "Co2RhIr9", "space_group": "P4/mmm", "property": "orbital make-up of the electronic states", "method": {"name": "r²SCAN, with Löwdin's projections of the states", "program": "our DFT code", "known_error": "In our tests on 61 crystals, our DFT code and VASP agreed within 0.05 eV on a centre and 1 point on a share nine times in ten, but another choice of orbitals often changes a share by 10 to 60% of itself, and typically moves a centre by 0.1 eV, or by 0.3 for an early metal's d and 0.7 for a metal's p."}, "notes": ["Our DFT code projects the states on free atoms' orbitals, made orthogonal by Löwdin's method, and our own script averages over energy, so counts and shares are approximate.", "A shell's centre is the mean energy of the middle 80% of its filled states, over all its element's atoms, and its marks are the means around their 10% and 90% points. Its count includes its share of the bonds, so a formally empty shell has one too.", "Energies are from the Fermi level, and states are counted down to −12 eV. A shell may have gaps between its marks, so its centre is a mean and needn't be a level. Weight in a distant band can pull a mark far out, and the centre too.", "Densities of states are of both spins, and are converged to about 5%, except beside narrow peaks and in dips. Those at the Fermi level are averaged over about 0.1 eV, so beside a steep edge they take in its tail.", "The rest of the states lies in shells that aren't named, such as most elements' outer s, or in no orbital, as between the atoms. Most metals' empty p shells aren't projected on, so their neighbours' counts and shares take in part of that weight.", "These states are calculated without spin–orbit coupling, which would split Ir 5d.", "The remaining notes are on the crystal's structure and ground state.", "r²SCAN puts the magnetic metals Cr, Fe and Co too low in energy beside many of their compounds, so one that has been made can seem unstable, most of all where that element is among its competing phases.", "r²SCAN can give a metal moments that are too large, or that the real one lacks, and can choose the wrong order."], "values": {"filled_shells": {"Co 3d": {"electrons_per_atom": 7.6, "centre_eV": -2.88, "lower_mark_eV": -5.3, "upper_mark_eV": -0.7}, "Rh 4d": {"electrons_per_atom": 8.1, "centre_eV": -3.7, "lower_mark_eV": -6.6, "upper_mark_eV": -1.0}, "Ir 5d": {"electrons_per_atom": 7.9, "centre_eV": -3.72, "lower_mark_eV": -6.6, "upper_mark_eV": -0.8}}, "states_at_the_fermi_level_per_eV_per_atom": 0.91, "mean_states_per_eV_per_atom_in_ranges_from_the_fermi_level": {"−1.5 to 0 eV": 1.1, "−0.3 to 0 eV": 1.0, "0 to 0.3 eV": 0.95, "0 to 1.5 eV": 1.01}, "shares_at_the_fermi_level_percent": {"Ir 5d": 70, "Co 3d": 16, "Rh 4d": 8, "the rest": 6}, "states_at_the_fermi_level_per_eV_per_atom_of_its_element": {"Co 3d": 0.87, "Rh 4d": 0.88, "Ir 5d": 0.84}}, "structure": {"cell": {"a": 3.802, "c": 11.389}, "sites": [["Co", "2g", 0, 0, 0.3351], ["Rh", "1a", 0, 0, 0], ["Ir", "1c", 0.5, 0.5, 0], ["Ir", "2e", 0, 0.5, 0.5], ["Ir", "2h", 0.5, 0.5, 0.3344], ["Ir", "4i", 0, 0.5, 0.169]], "relaxed_in": "r²SCAN", "starting_structure": "a calculated one from the Alexandria database"}, "ground_state": {"method": "r²SCAN", "program": "our DFT code", "energy_above_hull_meV_per_atom": 35, "magnetic_order": "antiferromagnetic"}, "notes_on_the_results": {"notes": ["Within 1.5 eV of the Fermi level the density of states, per eV and atom and averaged over about 0.1 eV, is highest (1.32) at −1.35 eV. Within 1.5 eV of the Fermi level it is lowest (0.66) at the upper end of that range."]}, "run_times": {"this_property": ["Our DFT code, r²SCAN single point with density of states (24 atoms, 225 k-points, 1,377-point k-mesh for the density of states, spin-polarised): 5.4 min on 16 vCPUs (Intel Xeon)."]}}